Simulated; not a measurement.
{"formula": "Y2RhIrGe2", "space_group": "Pmc2_1", "property": "relaxed structure and formation energy", "method": {"name": "r²SCAN", "program": "dft", "known_error": "On alloys and other crystals with few anions or none in our tests, it missed measured formation enthalpies by 0.05 eV per atom and volumes by 1.5% on average. Its competing phases and elements may have used any of our builds. Put on one zero, their energies agreed within 0.13 meV per atom in nine of ten, but about one magnetic run in fifty ended in another state."}, "notes": ["A learned potential took the relaxation's first steps, and DFT finished it. No distortion of lower symmetry was looked for, except any that an order of spins or orbitals brings, so the crystal may be unstable against one.", "The values with spin–orbit coupling rest on a further run, with no atom moved. All the others leave it out.", "The hull is built from a list of measured and predicted phases of these elements, in the same method. Most of those were relaxed by a learned potential and then loosely by DFT, which in a few left the potential's cell as it was.", "In our tests the cohesive energies of 22 transition metals missed by 0.4 eV per atom on average, and a compound carries its elements' errors in proportion.", "The states at the Fermi level are averaged over about 0.1 eV.", "A label such as Y1 counts that element's sites, in the structure's order.", "The formation energy is relative to hcp Y (ferromagnetic in r²SCAN, unlike the real metal; the moments lower that metal by about 40 meV per Y atom), fcc Rh, fcc Ir and diamond Ge.", "Our list of phases has no other structure of this formula, so none was compared."], "values": {"formation_energy_eV_per_atom": -1.037, "energy_above_hull_meV_per_atom": 0, "cohesive_energy_eV_per_atom": 5.8, "band_gap_eV": 0.0, "states_at_fermi_level_per_eV_per_atom": 0.35, "unenhanced_sommerfeld_coefficient_mJ_per_K2_per_mol_of_atoms": 0.82, "density_g_per_cm3": 9.16, "volume_Å3_per_atom": 18.69, "magnetic_order": "none", "formation_energy_with_spin_orbit_eV_per_atom": -1.034, "band_gap_with_spin_orbit_eV": 0.0, "states_at_fermi_level_with_spin_orbit_per_eV_per_atom": 0.35, "dimensions_of_bonding": 3, "is_polar": true, "nearest_neighbours_Å": {"Rh–Ge": 2.52, "Ir–Ge": 2.54, "Y–Ge": 2.98}, "neighbours": {"Y1": "5 Ge (2 at 2.98, 1 at 3.02 and 2 at 3.04 Å), 2 Rh at 3.01 and 3.11 Å, 4 Ir (2 at 3.03 and 2 at 3.32 Å) and 4 Y (2 at 3.55 and 2 at 3.64 Å) [1 more Ge at 3.44 Å]", "Y2": "5 Ge (2 at 2.99 and 3 at 3.03 Å), 4 Rh (2 at 3.01 and 2 at 3.34 Å), 2 Ir at 3.01 and 3.08 Å and 4 Y (2 at 3.55 and 2 at 3.64 Å) [1 more Ge at 3.44 Å]", "Rh": "4 Ge (1 at 2.52, 2 at 2.55 and 1 at 2.64 Å), 6 Y (3 at 3.01, 1 at 3.11 and 2 at 3.34 Å) and 2 Ir at 3.21 Å", "Ir": "4 Ge (2 at 2.54, 1 at 2.55 and 1 at 2.64 Å), 6 Y at 3.01 to 3.32 Å and 2 Rh at 3.21 Å", "Ge1": "2 Rh at 2.52 and 2.64 Å, 2 Ir at 2.54 Å and 5 Y (2 at 2.99, 1 at 3.02 and 2 at 3.03 Å) [1 more Y at 3.44 Å]", "Ge2": "2 Rh at 2.55 Å, 2 Ir at 2.55 and 2.64 Å and 5 Y (2 at 2.98, 1 at 3.03 and 2 at 3.04 Å) [1 more Y at 3.44 Å]"}, "shortest_distances_of_other_pairs_Å": {"Ge–Ge": 3.93}, "lowest_mixture_of_other_formulas": [{"formula": "YIrGe", "space_group": "Pnma", "share_of_atoms": 0.5, "formation_energy_eV_per_atom": -1.017, "structure_is_from": "the Materials Project"}, {"formula": "YRhGe", "space_group": "Pnma", "share_of_atoms": 0.5, "formation_energy_eV_per_atom": -1.051, "structure_is_from": "the Materials Project"}], "energy_above_that_mixture_meV_per_atom": -4}, "structure": {"cell": {"a": 4.296, "b": 7.559, "c": 6.904}, "sites": [["Y", "2a", 0, 0.0559, 0], ["Y", "2b", 0.5, 0.4439, 0.0055], ["Rh", "2a", 0, 0.317, 0.3488], ["Ir", "2b", 0.5, 0.1841, 0.6623], ["Ge", "2a", 0, 0.3564, 0.7117], ["Ge", "2b", 0.5, 0.1428, 0.2956]], "relaxed_in": "r²SCAN", "before_relaxation": {"source": "a guess, made by putting other elements into another crystal's structure, and relaxing or resizing it with learned potentials", "space_group": "Pmc2_1", "cell": {"a": 4.285, "b": 7.577, "c": 6.906}, "sites": [["Y", "2a", 0, 0.0565, 0], ["Y", "2b", 0.5, 0.442, 0.0084], ["Rh", "2a", 0, 0.3143, 0.3465], ["Ir", "2b", 0.5, 0.1867, 0.6574], ["Ge", "2a", 0, 0.3559, 0.7133], ["Ge", "2b", 0.5, 0.1393, 0.2936]]}}, "notes_on_the_results": {"notes": ["The relaxed crystal is itself among the listed phases, one built by analogy with a form of Ce₂RhIrGe₂.", "No lower state came from starting with parallel or opposed spins."]}, "run_times": {"relaxation_and_ground_state": ["The learned potential PET-MAD, first guess at the structure, which DFT may not use (12 atoms): 12 s on 4 vCPUs (AMD EPYC).", "r²SCAN single point, 6 runs (12 atoms): from 16 s (144 k-points, light settings) to 42 s (144 k-points, spin-polarised, light settings) on 4 vCPUs (AMD EPYC), summing to 2.9 min.", "r²SCAN single point, 6 runs: from 10 s (12 atoms, 144 k-points, spin-polarised, light settings) to 34 s (24 atoms, 80 k-points, spin-polarised, light settings) on 16 vCPUs (AMD EPYC), summing to 2.3 min.", "r²SCAN relaxation (12 atoms, 168 k-points, 5 steps): 18 s on 16 vCPUs (AMD EPYC).", "r²SCAN single point with band energies (12 atoms, 224 k-points, bands at 198 k-points): 22 s on 16 vCPUs (AMD EPYC).", "r²SCAN single point with density of states (12 atoms, 108 k-points, 864-point k-mesh for the density of states): 19 s on 16 vCPUs (AMD EPYC).", "r²SCAN+SOC single point with density of states (12 atoms, 108 k-points, 864-point k-mesh for the density of states): 63 s on 16 vCPUs (AMD EPYC).", "Together these used 81 vCPU-minutes."]}}